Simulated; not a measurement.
{"formula": "MgHfPdAg", "space_group": "F-43m", "property": "orbital make-up of the electronic states", "method": {"name": "r²SCAN, with Löwdin's projections of the states", "program": "our DFT code", "known_error": "In our tests on 61 crystals, our DFT code and VASP agreed within 0.05 eV on a centre and 1 point on a share nine times in ten, but another choice of orbitals often changes a share by 10 to 60% of itself, and typically moves a centre by 0.1 eV, or by 0.3 for an early metal's d and 0.7 for a metal's p."}, "notes": ["Our DFT code projects the states on free atoms' orbitals, made orthogonal by Löwdin's method, and our own script averages over energy, so counts and shares are approximate.", "A shell's centre is the mean energy of the middle 80% of its filled states, over all its element's atoms, and its marks are the means around their 10% and 90% points. Its count includes its share of the bonds, so a formally empty shell has one too.", "Energies are from the Fermi level, and states are counted down to −12 eV, or −17 for Hf 5d. A shell may have gaps between its marks, so its centre is a mean and needn't be a level. Weight in a distant band can pull a mark far out, and the centre too.", "Densities of states are of both spins, and are converged to about 5%, except beside narrow peaks and in dips. Those at the Fermi level are averaged over about 0.1 eV, so beside a steep edge they take in its tail.", "The rest of the states lies in shells that aren't named, such as most elements' outer s, or in no orbital, as between the atoms. Most metals' empty p shells aren't projected on, so their neighbours' counts and shares take in part of that weight.", "These states are calculated without spin–orbit coupling, which would split Hf 5d."], "values": {"filled_shells": {"Hf 5d": {"electrons_per_atom": 3.2, "centre_eV": -2.33, "lower_mark_eV": -5.6, "upper_mark_eV": -0.3}, "Pd 4d": {"electrons_per_atom": 9.3, "centre_eV": -3.53, "lower_mark_eV": -4.6, "upper_mark_eV": -2.5}, "Ag 4d": {"electrons_per_atom": 9.7, "centre_eV": -5.72, "lower_mark_eV": -6.1, "upper_mark_eV": -4.6}}, "states_at_the_fermi_level_per_eV_per_atom": 0.57, "mean_states_per_eV_per_atom_in_ranges_from_the_fermi_level": {"−1.5 to 0 eV": 0.51, "−0.3 to 0 eV": 0.56, "0 to 0.3 eV": 0.64, "0 to 1.5 eV": 0.42}, "shares_at_the_fermi_level_percent": {"Hf 5d": 60, "Pd 4d": 10, "Ag 4d": 4, "the rest": 26}, "states_at_the_fermi_level_per_eV_per_atom_of_its_element": {"Hf 5d": 1.37, "Pd 4d": 0.22, "Ag 4d": 0.094}}, "structure": {"cell": {"a": 6.575}, "sites": [["Mg", "4a", 0, 0, 0], ["Hf", "4b", 0.5, 0.5, 0.5], ["Pd", "4c", 0.25, 0.25, 0.25], ["Ag", "4d", 0.75, 0.75, 0.75]], "relaxed_in": "r²SCAN", "starting_structure": "a calculated one from the Alexandria database"}, "ground_state": {"method": "r²SCAN", "program": "our DFT code", "energy_above_hull_meV_per_atom": 81, "magnetic_order": "none"}, "notes_on_the_results": {"notes": ["Within 1.5 eV of the Fermi level the density of states, per eV and atom and averaged over about 0.1 eV, is highest (0.66) at +0.20 eV. It stays above half of that from −1.73 to +0.53 eV, which reaches beyond those 1.5 eV. Within 1.5 eV of the Fermi level it is lowest (0.23) at +0.80 eV."]}, "run_times": {"this_property": ["Our DFT code, r²SCAN single point with density of states (4 atoms, 9×9×9 k-mesh, 17×17×17 k-mesh for the density of states): 12 s on 4 vCPUs (AMD EPYC)."]}}